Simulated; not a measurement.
{"formula": "Mg2Ir3Si", "space_group": "R-3m", "property": "Mössbauer parameters", "of": {"nucleus": "193Ir"}, "method": {"name": "r²SCAN", "program": "dft", "known_error": "These runs use's own PAW data, which differ from the ground state's."}, "notes": ["Spin–orbit coupling is left out, which can move the gradients at and beside Ir. In our tests it moved some heavy elements' by next to nothing, and Bi's in Bi₂Se₃ by over half."], "values": {"sites": {"Ir": {"isomer_shift_mm_per_s": 0.42, "quadrupole_splitting_mm_per_s": -4.61, "Vzz_1e21_V_per_m2": -29.9, "asymmetry": 0.03, "Vzz_axis": "at 41° to its shortest bond (to Si)"}}}, "structure": {"cell": {"a": 5.358, "c": 11.208}, "sites": [["Mg", "6c", 0, 0, 0.3751], ["Ir", "9d", 0.5, 0, 0.5], ["Si", "3a", 0, 0, 0]], "relaxed_in": "r²SCAN", "starting_structure": "a calculated one from the Alexandria database"}, "ground_state": {"method": "r²SCAN", "program": "dft", "energy_above_hull_meV_per_atom": 85, "magnetic_order": "none"}, "notes_on_the_results": {"notes": ["The parameters are for atoms at rest. Velocities are for the γ ray of 73 keV. The splitting has the sign of eQVzz, for the ground level's tabulated quadrupole moment Q of +751 mb (Stone, IAEA, INDC(NDS)-0833, 2021).", "By Löwdin's projections in the DFT code, Ir's d orbitals hold 8.30 electrons, and dxy + dx²−y² − (dxz + dyz)/2 − dz² is +0.33, with z along the axis of Vzz. These counts move charge from anions to cations, so they compare only between sites with like neighbours, and to about 0.03 electron. A positive imbalance makes Vzz more positive, but uneven p orbitals, which aren't counted, often outweigh it.", "The isomer shift is against Ir metal, from the density at the nucleus by a straight line that is fitted to the measured shifts of 7 sites. So few sites make the known error itself unsure, and five of them are complex ions, which we calculated in salts of our own choice.", "The remaining notes are on the crystal's structure and ground state.", "The crystal lies 85 meV per atom above another structure of this formula, one built by analogy with a form of Mg₂Ir₃Sn, in space group Cmmm."]}, "run_times": {"this_property": ["r²SCAN single point with electric field gradients (6 atoms, 17×17×17 k-mesh): 42 s on 4 vCPUs (Intel Xeon).", "r²SCAN single point with electric field gradients on a coarser k-mesh as a check (6 atoms, 13×13×13 k-mesh): 15 s on 4 vCPUs (Intel Xeon).", "r²SCAN single point (6 atoms, 10×10×10 k-mesh): 12 s on 4 vCPUs (AMD EPYC).", "Together these used 4.6 vCPU-minutes."]}}